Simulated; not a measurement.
{"formula": "HfZr", "space_group": "Pmma", "property": "electric field gradients and quadrupole couplings", "method": {"name": "r²SCAN", "program": "dft", "known_error": "In our tests on 74 crystals, 83 quadrupole couplings of various elements lay typically 10% from the measured ones, and within 25% four times in five, though small ones can be far off."}, "notes": ["The gradients are for atoms at rest. Vzz is the tensor's principal value of largest size. A coupling is the size of eQVzz/h, for the isotope's tabulated quadrupole moment Q (Stone, IAEA, INDC(NDS)-0833, 2021).", "Spin–orbit coupling is left out, which can move the gradients at and beside Hf. In our tests it moved some heavy elements' by next to nothing, and Bi's in Bi₂Se₃ by over half."], "caution": "Some of these results are doubtful; see the notes after them.", "structure": {"cell": {"a": 5.095, "b": 3.224, "c": 5.58}, "sites": [["Hf", "2e", 0.25, 0, 0.1656], ["Zr", "2f", 0.25, 0.5, 0.6684]], "relaxed_in": "r²SCAN", "starting_structure": "a calculated one from the Alexandria database"}, "values": {"sites": {"Hf": {"Vzz_1e21_V_per_m2": 9.26, "asymmetry": 0.16, "Vzz_axis": "along a", "isotope": "177Hf", "quadrupole_coupling_size_MHz": 755, "highest_NQR_line_MHz": 161}, "Zr": {"Vzz_1e21_V_per_m2": 4.74, "asymmetry": 0.17, "isotope": "91Zr", "quadrupole_coupling_size_MHz": 20.2, "highest_NQR_line_MHz": 6.02}}}, "ground_state": {"method": "r²SCAN", "program": "dft", "energy_above_hull_meV_per_atom": 32, "magnetic_order": "none"}, "notes_on_the_results": {"notes": ["At Zr, a coarser mesh of k-points may change the gradient by up to a quarter, or by 0.04 × 10²¹ V/m² where it is small."]}, "run_times": {"this_property": ["r²SCAN single point with electric field gradients, 2 runs (4 atoms): 14 s (4,224 k-points) and 25 s (11,040 k-points) on 16 vCPUs (AMD EPYC)."]}}